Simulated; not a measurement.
{"formula": "K3Cu2ZnF9", "space_group": "P-3m1", "property": "band gap", "method": {"name": "HSE06, without phonons or spin–orbit coupling", "program": "dft", "known_error": "In our tests on 44 magnetic insulators of 3d metals, HSE06 missed the measured gap, mostly an edge of absorption, by 0.7 eV on average, and was usually too wide."}, "notes": ["HSE06's band edges were sought on its k-mesh, at points where the ground state's bands lie at or near their edges, and where its own levels pointed to a narrower gap. So a place that symmetry doesn't fix is usually taken from those bands, and is only rough.", "Excitations within a partly filled d shell can absorb light far below this gap.", "Coordinates of k are in the reciprocal axes of the conventional cell.", "The remaining notes are on the crystal's structure and ground state.", "Without a U, r²SCAN can turn an insulating oxide or halide with moments into a metal.", "r²SCAN can give a metal moments that are too large, or that the real one lacks, and can choose the wrong order."], "caution": "Some of these results are doubtful; see the notes after them.", "structure": {"cell": {"a": 5.689, "c": 6.965}, "sites": [["K", "1a", 0, 0, 0], ["K", "2d", "1/3", "2/3", 0.3347], ["Cu", "2d", "1/3", "2/3", 0.8364], ["Zn", "1b", 0, 0, 0.5], ["F", "3e", 0.5, 0, 0], ["F", "6i", 0.1667, 0.8333, 0.6681]], "relaxed_in": "r²SCAN", "starting_structure": "a calculated one from the Alexandria database"}, "values": {"band_gap_eV": 3.21, "gap_type": "direct", "valence_top_at": "near k = (0.4, 0, 0)", "conduction_bottom_at": "near k = (0.4, 0, 0)", "least_direct_gap_eV": 3.21, "sizes_of_the_largest_moments_within_atomic_spheres_μB": {"Cu": 0.86}}, "ground_state": {"method": "r²SCAN", "program": "dft", "energy_above_hull_meV_per_atom": 23, "band_gap_eV": 0.0, "magnetic_order": "ferromagnetic", "kind_of_order_is_decided_in_this_method": false}, "notes_on_the_results": {"notes": ["Both edges belong to the minority spin.", "HSE06's state is the lower of two that were found with the d or f orbitals filled differently, by 78 meV per atom.", "The structure was relaxed as a metal's, since r²SCAN leaves it no gap.", "The remaining notes are on the crystal's structure and ground state.", "The magnetic order is undecided, since the lowest states are too close to rank with confidence.", "The Cu ions lie on a symmetry axis and, by a rough count from the net moment, may have their d level partly filled, and no run started from a Jahn–Teller distortion that alternates from ion to ion. So r²SCAN could have missed a gap that needs such a distortion, or an order of the orbitals or charges."]}, "run_times": {"this_property": ["HSE06 single point with band energies (15 atoms, 100 k-points, bands at 7 k-points, spin-polarised): 4.2 min on 16 vCPUs (Intel Xeon).", "PBEsol+U single point, 6 runs (15 atoms, 18 k-points, spin-polarised): 11 to 17 s each on 4 vCPUs (Intel Xeon), summing to 92 s.", "PBEsol+U search for the lowest filling of the orbitals (15 atoms, 18 k-points, spin-polarised, light settings): 2.4 min on 4 vCPUs (Intel Xeon).", "HSE06 single point with band energies (15 atoms, 100 k-points, bands at 7 k-points, spin-polarised): 7.7 min on 16 vCPUs (Intel Xeon).", "Together these used 3.5 vCPU-hours."]}}